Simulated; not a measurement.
{"material": "amorphous W₄₉Ni₃₀N₂₁", "nominal_atomic_percent": {"N": 21.0, "Ni": 30.0, "W": 49.0}, "how_its_cells_were_made": "The learned potential PET-MAD-S 1.6 cooled 6 melts of about 100 atoms (starting temperature 3300 to 4100 K) at 74 to 90 K/ps, with its pressure corrected to DFT's, to 45% of their starting temperature, and then to 300 K in a few ps. VASP, in r²SCAN at one k-point, without spin, then relaxed each glass's atoms and volume at 0 K. Springs keep nitrogen atoms from pairing while a cell is hot, so a real melt might lose that nitrogen as gas. So fast a quench leaves more disorder than a real glass has, and the composition may really crystallise or unmix.", "cell": "Number 4 of 6. One cell's values scatter about the glass's.", "atoms_in_the_cell": {"N": 22, "Ni": 31, "W": 51}, "structure": {"method": "A learned potential's quench, relaxed in r²SCAN by VASP.", "cubic_cell_side_angstrom": 10.989, "positions_angstrom": {"N": [[1.43, 1.66, 1.21], [1.73, 9.57, 2.99], [1.35, 5.49, 1.83], [3.03, 8.28, 0.85], [3.55, 7.12, 3.1], [4.84, 7.05, 10.22], [9.34, 9.39, 9.18], [3.89, 5.18, 8.49], [8.27, 8.32, 0.8], [10.61, 10.38, 1.56], [0.37, 8.23, 10.57], [6.78, 1.04, 8.23], [0.97, 0.71, 4.83], [4.94, 9.8, 2.15], [1.87, 3.32, 10.21], [0.07, 5.22, 7.89], [6.3, 4.99, 5.23], [1.07, 0.37, 9.6], [4.92, 0.73, 5.3], [9.32, 0.88, 10.66], [6.06, 10.73, 10.39], [1.69, 5.98, 10.06]], "Ni": [[6.46, 9.22, 6.77], [0.13, 9.25, 4.92], [4.8, 7.96, 5.78], [8.76, 3.41, 8.62], [9.61, 2.74, 0.01], [4.93, 2.52, 0.06], [3.92, 3.75, 4.65], [7.46, 10.86, 3.64], [4.11, 10.48, 6.6], [5.86, 9.21, 9.02], [6.11, 3.0, 8.52], [4.58, 2.17, 6.69], [10.5, 10.67, 7.01], [10.8, 8.07, 7.01], [1.68, 10.45, 6.17], [3.22, 6.03, 5.71], [7.81, 2.23, 4.46], [9.78, 3.52, 5.25], [6.91, 6.56, 6.28], [1.1, 7.05, 5.08], [6.82, 5.74, 1.73], [9.01, 1.74, 6.82], [1.1, 3.09, 4.01], [0.43, 7.84, 2.87], [7.05, 5.5, 8.43], [3.44, 9.65, 8.68], [3.36, 10.82, 2.54], [8.35, 7.89, 8.25], [2.58, 3.41, 6.56], [9.11, 5.85, 9.72], [8.27, 10.61, 8.11]], "W": [[9.57, 7.09, 4.94], [2.94, 1.28, 4.86], [6.99, 7.11, 10.49], [9.27, 5.56, 7.09], [7.21, 2.94, 1.91], [0.46, 9.47, 9.04], [9.21, 4.89, 1.12], [6.69, 0.69, 6.29], [9.88, 0.72, 4.6], [0.74, 4.88, 5.9], [10.83, 5.32, 3.34], [5.0, 4.71, 6.8], [4.8, 7.11, 8.15], [7.97, 5.06, 4.03], [6.51, 8.52, 1.94], [4.98, 4.18, 2.11], [10.29, 1.19, 8.97], [4.45, 6.92, 1.26], [8.97, 0.62, 1.6], [2.61, 0.74, 10.91], [2.43, 7.85, 10.01], [6.03, 0.48, 1.48], [0.53, 3.45, 8.73], [0.88, 0.54, 2.75], [7.42, 1.41, 10.16], [7.33, 4.11, 10.52], [1.38, 9.44, 0.99], [3.05, 2.41, 2.39], [2.69, 5.29, 3.29], [9.66, 2.84, 2.86], [7.14, 8.18, 4.4], [2.79, 4.59, 0.46], [4.84, 0.74, 8.96], [2.26, 0.93, 8.02], [5.49, 1.92, 3.66], [0.51, 2.01, 6.42], [2.05, 5.83, 8.07], [0.25, 6.48, 0.55], [8.95, 7.15, 2.21], [0.68, 3.48, 1.35], [8.7, 9.64, 5.8], [2.88, 8.56, 4.27], [4.31, 9.82, 0.12], [5.02, 5.02, 10.21], [7.84, 9.62, 10.42], [3.46, 3.11, 8.96], [2.37, 8.2, 6.99], [7.47, 3.72, 6.4], [5.16, 9.99, 4.16], [9.54, 9.5, 3.1], [5.29, 6.29, 4.01]]}}, "density": {"method": "The volume that VASP's r²SCAN gave after the learned potential's quench.", "known_error": "Against 31 measured amorphous metals it was 3% high on average, and its root-mean-square error in a change was 9%.", "g_per_cm3": 14.4}, "resistivity": {"method": "Calculated by the Kubo–Greenwood formula, in r²SCAN without spin, by our plane-wave PAW DFT code, at 500 eV on a shifted 3×3×3 mesh. The formula's delta function is broadened to a half-width of 0.1 eV at 1/e of its height. The conductivity is averaged over the axes. The structure is VASP's relaxed one, with no thermal motion, so the temperature enters only by the Fermi function. Spin–orbit coupling, localisation beyond the cell, and a real sample's impurities, voids and surfaces are left out.", "known_error": "It narrowly missed our bar on 93 measured amorphous metals with under 40% of Mn, Fe and Co. It was about 10% low on average, and the root-mean-square error of the logarithm was 26% (32% among films), against 53% for one constant. By a split made afterwards, the 71 that are based on transition metals give 21% against 28%, with 83% of clearly different pairs in the right order, where our bar is 85%. All ten that measure over 300 µΩ cm came out at 0.4 to 0.7 of that. Only one of the 93 held nitrogen, and none was a boride or phosphide of an early transition metal.", "at_300_k_microohm_cm": 185.0, "at_other_broadenings_microohm_cm": {"0.05 eV": 186.0, "0.2 eV": 185.0, "0.4 eV": 176.0}, "notes_on_the_results": {"cautions": ["Among the checked alloys that were calculated at 100 to 200 µΩ cm, one constant did as well as this method (22%), so a small difference from another such alloy may not be real."]}}, "density_of_states": {"method": "Our sums over the same levels, in r²SCAN without spin, by our plane-wave PAW DFT code, each broadened by exp(−x²/s²) with s = 0.15 eV, and counting both spins.", "known_error": "It wasn't checked against measurements. A measured Sommerfeld coefficient is larger than the bare one, by the electrons' coupling to vibrations and spins.", "at_the_fermi_level_per_ev_and_atom": 0.61}, "run_times": ["r²SCAN ground state and Kubo–Greenwood sums in our DFT code (104 atoms): 249 s on 16 vCPUs (AMD EPYC)."]}